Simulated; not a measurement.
{"material": "amorphous Si₀.₆Hf₀.₄O₂ on monolayer WS₂", "family": "amorphous insulators on monolayer channels", "design": {"channel": "WS2", "host": "Si", "guest": "Hf", "share": 0.4, "nitrogen": 0}, "what": "one cell of amorphous Si₀.₆Hf₀.₄O₂", "formula": "Hf14O70Si21", "method": "Quenched from the melt with the learned potential PET-MAD, which also gave the vibrations, and relaxed with its cell in r²SCAN (our DFT code). The gap with vibrations is from one snapshot, so its difference from the gap at rest is noisy. A gap is at Γ. It passes over one filled level for every 20 anions, and up to as many empty ones that are spread over fewer than ten atoms. The optical permittivity is from r²SCAN in VASP.", "check_against_measurements": {"summary": "This method failed its check, against 20 barriers for holes by photoemission on MoS₂ and WS₂ of one or more layers. A change of insulator was 1.31 eV off (root mean square), where 0.5 was allowed and predicting no change gives 1.28. The values were 1.0 eV off, and the worst, one each of TiO₂ and ZnO, 2.5 eV. Three changes of channel on silica were 0.95 eV off, against 0.57. Six conduction edges by internal photoemission were from 0.4 eV too low to 1.4 eV too high. These figures are from before hydrogen was tethered to the anions in the melt. The channel's gap, which the barrier for electrons subtracts, is unchecked, as are the density, the permittivity and the bonds.", "properties": {}}, "caveats": ["By our own rule, a cell is partly crystallised if its cations' strongest Bragg peak is over half a perfect crystal's. Glassy ones have 0.15 to 0.4 of it, and some lie between.", "The hybrid's gaps of these glasses can miss those of real films by about 2 eV either way. Silica's is 9.9 eV against a measured 8.9 (Afanas'ev and Stesmans, 2000)."], "quench_ps": 13.8, "partly_crystallised": false, "density_g_cm3": 4.085, "optical_permittivity_zz": 2.503, "gap_ev": {"r2scan": 5.399, "hse06": 6.018, "dielectric_dependent_pbe0": 8.262, "dielectric_dependent_pbe0_with_vibrations": 7.915}, "cations": {"Hf": {"anions_around": 5.0, "median_bond_angstrom": 1.987}, "Si": {"anions_around": 4.0, "median_bond_angstrom": 1.623}}, "largest_force_left_ev_angstrom": 0.037, "structure_from_learned_potential": {"lattice_angstrom": [[11.942, 0.0, 0.0], [0.0, 11.942, 0.0], [0.0, 0.0, 11.942]], "sites_fractional": [["Si", 0.8834, 0.0066, 0.794], ["O", 0.1379, 0.3828, 0.9442], ["Si", 0.5162, 0.6994, 0.1485], ["Si", 0.3671, 0.5331, 0.4502], ["Hf", 0.1004, 0.4298, 0.7896], ["O", 0.2589, 0.4385, 0.7598], ["O", 0.6671, 0.4428, 0.0384], ["Si", 0.063, 0.0312, 0.9724], ["Si", 0.9782, 0.1484, 0.3739], ["O", 0.8818, 0.9423, 0.6723], ["Si", 0.5353, 0.8456, 0.9371], ["O", 0.4399, 0.5217, 0.5673], ["O", 0.4261, 0.1595, 0.0911], ["O", 0.6725, 0.9708, 0.645], ["O", 0.6278, 0.6136, 0.645], ["O", 0.83, 0.6516, 0.2519], ["O", 0.4568, 0.9197, 0.6642], ["Hf", 0.2404, 0.8179, 0.9498], ["O", 0.8637, 0.1394, 0.7656], ["O", 0.0468, 0.6429, 0.1874], ["O", 0.9543, 0.8312, 0.2664], ["Si", 0.0207, 0.6934, 0.8444], ["O", 0.0017, 0.3283, 0.1124], ["Hf", 0.7427, 0.7141, 0.7828], ["Hf", 0.7345, 0.0343, 0.0228], ["O", 0.3383, 0.1947, 0.8924], ["Si", 0.6566, 0.6985, 0.5394], ["O", 0.2289, 0.0396, 0.1805], ["O", 0.0932, 0.1704, 0.978], ["O", 0.2096, 0.2762, 0.1486], ["O", 0.5512, 0.7788, 0.5245], ["O", 0.0066, 0.6564, 0.9763], ["O", 0.1152, 0.4366, 0.2752], ["O", 0.9503, 0.3175, 0.8881], ["Hf", 0.3266, 0.2828, 0.4895], ["O", 0.5304, 0.0896, 0.5384], ["O", 0.5065, 0.5638, 0.1242], ["Si", 0.5928, 0.4616, 0.1495], ["Hf", 0.1106, 0.9317, 0.2199], ["O", 0.8306, 0.1641, 0.9782], ["O", 0.1283, 0.7784, 0.8355], ["O", 0.5673, 0.7624, 0.0389], ["Hf", 0.2592, 0.1462, 0.0628], ["Hf", 0.0893, 0.5115, 0.4175], ["O", 0.9975, 0.6457, 0.3951], ["Si", 0.7788, 0.9114, 0.59], ["O", 0.2225, 0.661, 0.0164], ["O", 0.5358, 0.096, 0.7663], ["Hf", 0.4981, 0.1415, 0.9197], ["O", 0.9847, 0.4182, 0.5055], ["O", 0.7558, 0.7709, 0.6088], ["O", 0.7922, 0.9592, 0.8829], ["O", 0.4503, 0.9191, 0.3448], ["Si", 0.0436, 0.3046, 0.5514], ["Si", 0.0977, 0.3208, 0.2111], ["O", 0.6152, 0.801, 0.8362], ["O", 0.5213, 0.3054, 0.8869], ["O", 0.0535, 0.3101, 0.6849], ["O", 0.0048, 0.999, 0.8553], ["O", 0.4126, 0.6289, 0.3711], ["Si", 0.9566, 0.6947, 0.2766], ["O", 0.0403, 0.5804, 0.7714], ["O", 0.4998, 0.4857, 0.7756], ["O", 0.1961, 0.9921, 0.9636], ["Si", 0.5412, 0.2087, 0.1524], ["Hf", 0.4804, 0.0688, 0.383], ["O", 0.4013, 0.8458, 0.9152], ["O", 0.0196, 0.0189, 0.3449], ["O", 0.7032, 0.6375, 0.4312], ["O", 0.5721, 0.9773, 0.9688], ["O", 0.3347, 0.8002, 0.5175], ["Si", 0.1002, 0.6842, 0.071], ["O", 0.6165, 0.7126, 0.2427], ["Hf", 0.3519, 0.7864, 0.3449], ["Hf", 0.3802, 0.3342, 0.7881], ["O", 0.7616, 0.9695, 0.1689], ["Hf", 0.8495, 0.966, 0.3073], ["O", 0.382, 0.4068, 0.4012], ["Si", 0.7048, 0.6246, 0.2943], ["O", 0.1986, 0.8265, 0.3078], ["O", 0.1688, 0.3182, 0.4977], ["O", 0.9004, 0.7467, 0.8104], ["Si", 0.0426, 0.2995, 0.988], ["O", 0.3884, 0.2709, 0.6422], ["O", 0.4013, 0.7564, 0.1825], ["Si", 0.4933, 0.5787, 0.6757], ["O", 0.532, 0.3418, 0.1725], ["O", 0.7445, 0.3142, 0.8241], ["O", 0.0531, 0.2299, 0.2993], ["O", 0.6697, 0.4987, 0.2566], ["O", 0.7908, 0.9216, 0.4572], ["O", 0.1223, 0.821, 0.0831], ["O", 0.624, 0.1713, 0.0481], ["Hf", 0.6444, 0.43, 0.8788], ["O", 0.9905, 0.1884, 0.5036], ["O", 0.4341, 0.6993, 0.6958], ["Si", 0.4358, 0.8013, 0.6017], ["O", 0.0037, 0.0038, 0.0887], ["O", 0.3431, 0.153, 0.3954], ["O", 0.2352, 0.5527, 0.4792], ["Si", 0.8434, 0.2327, 0.8623], ["O", 0.7276, 0.5678, 0.8416], ["O", 0.5691, 0.1445, 0.2654], ["Si", 0.5467, 0.022, 0.654], ["O", 0.8493, 0.1304, 0.338]]}, "structure_after_r2scan": {"lattice_angstrom": [[12.135, -0.134, 0.039], [-0.134, 11.858, -0.144], [0.039, -0.144, 11.893]], "sites_fractional": [["Si", 0.8832, 0.0063, 0.7948], ["O", 0.1426, 0.3819, 0.9447], ["Si", 0.514, 0.6986, 0.1485], ["Si", 0.3592, 0.5302, 0.4543], ["Hf", 0.1017, 0.4305, 0.7921], ["O", 0.2565, 0.4332, 0.754], ["O", 0.664, 0.4456, 0.0343], ["Si", 0.0624, 0.0293, 0.9757], ["Si", 0.9785, 0.1523, 0.3703], ["O", 0.8848, 0.944, 0.6696], ["Si", 0.5291, 0.8428, 0.936], ["O", 0.4392, 0.5234, 0.5657], ["O", 0.4257, 0.1568, 0.0893], ["O", 0.6796, 0.9719, 0.6425], ["O", 0.626, 0.6159, 0.6442], ["O", 0.825, 0.656, 0.2502], ["O", 0.4649, 0.9229, 0.6643], ["Hf", 0.2362, 0.8158, 0.948], ["O", 0.8652, 0.1397, 0.7705], ["O", 0.0384, 0.6394, 0.1833], ["O", 0.9563, 0.8321, 0.2619], ["Si", 0.0154, 0.6968, 0.8416], ["O", 0.0123, 0.3328, 0.1188], ["Hf", 0.7402, 0.7197, 0.7809], ["Hf", 0.7277, 0.032, 0.0193], ["O", 0.3405, 0.1936, 0.8912], ["Si", 0.655, 0.6995, 0.5385], ["O", 0.2314, 0.0403, 0.1803], ["O", 0.0946, 0.1695, 0.9827], ["O", 0.2155, 0.277, 0.1513], ["O", 0.5515, 0.7774, 0.5234], ["O", 0.9962, 0.6677, 0.975], ["O", 0.1281, 0.4431, 0.2803], ["O", 0.9525, 0.3161, 0.8988], ["Hf", 0.3282, 0.2728, 0.4982], ["O", 0.5429, 0.0896, 0.5362], ["O", 0.504, 0.5618, 0.1223], ["Si", 0.5894, 0.4618, 0.1459], ["Hf", 0.1149, 0.9327, 0.2248], ["O", 0.8262, 0.1622, 0.9822], ["O", 0.123, 0.7827, 0.8342], ["O", 0.5616, 0.7626, 0.0384], ["Hf", 0.2611, 0.1454, 0.0621], ["Hf", 0.0905, 0.5251, 0.4173], ["O", 0.9912, 0.6514, 0.3934], ["Si", 0.7839, 0.9137, 0.5851], ["O", 0.2094, 0.6555, 0.0069], ["O", 0.5482, 0.1003, 0.7649], ["Hf", 0.498, 0.1436, 0.9157], ["O", 0.0059, 0.4152, 0.5006], ["O", 0.7558, 0.7733, 0.6042], ["O", 0.789, 0.9546, 0.8786], ["O", 0.4554, 0.9149, 0.3464], ["Si", 0.0454, 0.2984, 0.5556], ["Si", 0.1075, 0.3245, 0.2157], ["O", 0.6089, 0.7974, 0.835], ["O", 0.5214, 0.3085, 0.8851], ["O", 0.0381, 0.3145, 0.6895], ["O", 0.0003, 0.9985, 0.8597], ["O", 0.4006, 0.6244, 0.3707], ["Si", 0.9517, 0.6955, 0.2738], ["O", 0.0408, 0.5796, 0.774], ["O", 0.4985, 0.4887, 0.7752], ["O", 0.1929, 0.9905, 0.9628], ["Si", 0.5397, 0.2073, 0.1496], ["Hf", 0.4886, 0.0667, 0.3826], ["O", 0.3969, 0.8409, 0.9159], ["O", 0.0202, 0.0225, 0.3439], ["O", 0.6996, 0.6375, 0.4288], ["O", 0.5671, 0.9761, 0.9658], ["O", 0.3379, 0.8009, 0.5207], ["Si", 0.0929, 0.684, 0.068], ["O", 0.6141, 0.7137, 0.2418], ["Hf", 0.3502, 0.7852, 0.3471], ["Hf", 0.3796, 0.3378, 0.7914], ["O", 0.7604, 0.966, 0.1622], ["Hf", 0.8523, 0.9665, 0.2978], ["O", 0.3662, 0.4011, 0.4066], ["Si", 0.701, 0.6271, 0.2915], ["O", 0.2001, 0.8288, 0.3127], ["O", 0.1732, 0.2809, 0.522], ["O", 0.8992, 0.7466, 0.8018], ["Si", 0.0478, 0.2998, 0.9925], ["O", 0.3994, 0.2701, 0.6474], ["O", 0.4002, 0.7521, 0.1848], ["Si", 0.4928, 0.5805, 0.6757], ["O", 0.5293, 0.3413, 0.17], ["O", 0.7504, 0.3171, 0.8305], ["O", 0.0599, 0.236, 0.305], ["O", 0.6658, 0.4997, 0.2529], ["O", 0.7966, 0.9251, 0.4516], ["O", 0.1273, 0.8193, 0.0879], ["O", 0.6212, 0.1722, 0.0437], ["Hf", 0.6456, 0.4313, 0.8745], ["O", 0.9768, 0.1906, 0.5022], ["O", 0.4352, 0.7014, 0.6966], ["Si", 0.4393, 0.8023, 0.6024], ["O", 0.0077, 0.0007, 0.0941], ["O", 0.3522, 0.1437, 0.4006], ["O", 0.2313, 0.5535, 0.4912], ["Si", 0.8444, 0.2339, 0.8693], ["O", 0.7244, 0.5737, 0.8384], ["O", 0.5702, 0.144, 0.2608], ["Si", 0.5572, 0.0239, 0.6518], ["O", 0.8549, 0.1327, 0.3231]]}, "run_times": ["r²SCAN and HSE06 on the channel in our DFT code, 2 runs (3 to 12 atoms): 22 to 28 s each on 16 vCPUs (AMD EPYC, Intel Xeon).", "melt, quench and vibrations of the glass with PET-MAD, 6 runs (105 atoms): 2,410 to 2,754 s each on 4 vCPUs (AMD EPYC).", "r²SCAN relaxation of the glass in our DFT code, 6 runs (105 atoms): 123 to 707 s each on 16 vCPUs (AMD EPYC, Intel Xeon).", "levels of the glass in our DFT code, once with HSE06 and twice with dielectric-dependent PBE0, 6 runs (105 atoms): 325 to 522 s each on 16 vCPUs (AMD EPYC).", "melt and quench of the film with PET-MAD, 16 runs (132 atoms): 745 to 2,670 s each on 4 vCPUs (AMD EPYC, Intel Xeon).", "relaxation of the sheet on the film with PET-MAD and D3, 16 runs (168 atoms): 366 to 956 s each on 4 vCPUs (AMD EPYC, Intel Xeon).", "r²SCAN+rVV10 relaxation of the stack in our DFT code, 16 runs (168 atoms): 78 to 329 s each on 16 vCPUs (AMD EPYC, Intel Xeon)."]}